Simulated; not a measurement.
{"formula": "LaInS3", "space_group": "Pnma", "property": "point defect", "of": {"defect": "interstitial H"}, "method": {"name": "r²SCAN supercell at one k-point, searched from several starting structures in PBEsol, corrected for its size, and set against HSE06's band edges", "program": "VASP 6.6.1, with our DFT code for the band edges and the permittivity, and pydefect 0.10.1 for the correction", "known_error": "Hydrogen's levels were 0.07 eV from measured ones on average in eight semiconductors; formation energies were 0.5 eV off for Schottky and Frenkel pairs, nearly all in halides, and a like calculation of neutral oxygen vacancies was 0.8 eV off."}, "notes": ["Charges from +1 to −1 were calculated, in a supercell of 80 atoms whose images lie 11.4 Å apart. There, at one mean-value k-point, away from Γ, VASP relaxed eleven defect structures with PBEsol, and then, with r²SCAN, the best at each charge that the defect held. A relaxation stops, often at its first step in the second functional, once it is predicted to gain under 4 meV more in the first or 8 meV in the second, and that gain is counted. One that runs out of steps may have up to 50 meV left. The size correction (after Kumagai and Oba) uses a static permittivity of 24 to 25 by axis.", "H₂ is taken as no richer than at 1000 K and 1 bar, and all else is at 0 K. Steam and hydrogen's other gaseous compounds are counted only as solids at 0 K, so in a crystal that hydrogen reduces easily the true formation energy is higher.", "Only its likeliest places were calculated, so a lower one may have been missed. Only the nearest neighbours are listed, so longer bonds may be left out.", "The remaining notes are on the crystal's structure and ground state.", "The gap in r²SCAN is typically 20 to 30% too narrow, by our tests."], "caution": "Some of these results are doubtful; see the notes after them.", "values": {"host_band_gap_eV": 1.79, "stable_charges": [1, -1], "transition_levels": [{"charges": "+1/-1", "above_valence_band_eV": 1.63, "below_conduction_band_eV": 0.16}], "formation_energy_with_fermi_level_at_valence_band_top_eV": {"+1": 0.1, "-1": 3.36}, "formation_energy_with_fermi_level_in_mid_gap_eV": 1.0, "growth_for_these_energies": {"favours_the_defect": "most", "chemical_potentials_from_elements_at_0_K_eV": {"H": -0.71}, "in_equilibrium_with": ["H₂ gas at 1000 K and 1 bar"]}}, "structure": {"cell": {"a": 8.061, "b": 4.034, "c": 13.656}, "sites": [["La", "4c", 0.0942, 0.25, 0.1692], ["In", "4c", 0.3387, 0.25, 0.9414], ["S", "4c", 0.1824, 0.25, 0.783], ["S", "4c", 0.3491, 0.25, 0.5118], ["S", "4c", 0.4756, 0.25, 0.1151]], "relaxed_in": "r²SCAN", "starting_structure": "a calculated one from the Open Quantum Materials Database"}, "ground_state": {"method": "r²SCAN", "program": "our DFT code", "energy_above_hull_meV_per_atom": 20, "magnetic_order": "none"}, "notes_on_the_results": {"notes": ["Aligned by the mean electrostatic potential, HSE06's valence-band top lies 0.33 eV below r²SCAN's, and its conduction-band bottom 0.12 eV above r²SCAN's, whose gap is 1.34 eV with the supercell's settings. Unless it is said below, a deep level stays put while those edges move, so its depth changes by that edge's shift.", "The level (+1/−1) takes more than one electron at once (negative U), and there the charge 0 lies 0.15 eV higher by a hydrogen-like estimate.", "At a charge of +1, it has 1 S at 1.37 Å. At a charge of −1, it has 2 La at 2.06 Å and 2 S at 2.46 Å.", "Much of the conduction-band bottom lies on La, whose 4f levels r²SCAN misplaces, so the defect's levels are less sure than usual."]}, "run_times": {"this_property": ["Our DFT code, r²SCAN single point (20 atoms, 24 k-points): 8 s on 4 vCPUs (AMD EPYC 9R45).", "Our DFT code, HSE06 single point with band energies (20 atoms, 32 k-points, bands at 2 k-points): 3.7 min on 32 vCPUs (Intel Xeon).", "Our DFT code, r²SCAN single point with band energies (20 atoms, 48 k-points, bands at 4 k-points): 32 s on 4 vCPUs (Intel Xeon Platinum 8488C).", "Our DFT code, r²SCAN DFPT Γ-point phonons, permittivity and Born charges with their ground state (20 atoms, 36 k-points, further k-points of its own for the field's response): 98 s on 16 vCPUs (AMD EPYC).", "pydefect, finite-size charge corrections, 13 runs: 2 to 3 s each on 4 vCPUs (AMD EPYC), summing to 33 s.", "Its runs, timed or not, include those on the perfect crystal, and any on an element, but not those behind its hull of competing phases."]}}